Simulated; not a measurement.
{"series": "A free film of a compound in the phase tetragonal (P4₂/nmc) with (110) faces, 8 layers of cations thick, with its lattice free, bare", "what_changes": "the compound", "about": "These values are gathered from the members' own records, and the series may have further members that aren't given here. A pair of members is compared in the methods that have both. The methods disagree on it if two put it in opposite orders, each by more than any stated margin, and it's otherwise too close to tell if one is within that margin. Signs are counted likewise. A percentage is null where the mean size is within the margin. Agreement between methods doesn't show that they're right.", "quantities": [{"quantity": "the mean surface energy of its two faces, in J/m²", "methods_and_checks": ["Single points, in VASP unless another code is named, on r²SCAN+rVV10 structures that the learned potential PET-MAD searched, at 0 K with static nuclei. One-shot HSE06 is HSE06's energy and levels on r²SCAN+rVV10's orbitals, without self-consistency. r²SCAN+rVV10's bare surface energies, as means over Wulff shapes, against 17 measured on oxides, nearly all by calorimetry on powders: 28% off on average (our mark is 25%), and 7 are too large in size; the changes between them are 79% off (mark 50%), and 37 of 49 go the right way. This missed our marks. The measurements disagree too: monoclinic ZrO2 has 3.45 J/m² by its heat of solution (Radha et al., 2009), and 1.93 by that of adsorbing water (Drazin and Castro, 2015). r²SCAN+rVV10's shifts of the outer atoms, against 18 from diffraction on TiO2, Al2O3, MgO and ZnO: 64% off on average (our mark is 40%), and 12 are too large in size; 16 of 18 have the right sign. This missed our marks. A search with twice the effort, from another seed, found a lower form, by over 0.02 J/m², in 0 of 40 bare films that keep their phase. The largest gain was 0.00 J/m², or 0% of their mean surface energy. The records give the forms so found, but a film with no such start may have missed as much."], "members": [{"member": "HfO2", "note": "It isn't the lowest form, as even at the crystal's own lattice a film that we count as having left this phase lies 0.62 J/m² lower in r²SCAN+rVV10.", "r²SCAN+rVV10": 2.071, "r²SCAN": 1.812, "PBEsol": 1.718, "LDA": 1.96, "one-shot HSE06": 1.654, "HSE06": 1.65}, {"member": "ZrO2", "note": "It isn't the lowest form, as even at the crystal's own lattice a film that we count as having left this phase lies 0.37 J/m² lower in r²SCAN+rVV10.", "r²SCAN+rVV10": 1.937, "r²SCAN": 1.701, "PBEsol": 1.604, "LDA": 1.842, "one-shot HSE06": 1.565, "HSE06": 1.564}, {"member": "Hf0.5Zr0.5O2", "note": "It isn't the lowest form, as even at the crystal's own lattice a film that we count as having left this phase lies 0.49 J/m² lower in r²SCAN+rVV10.", "r²SCAN+rVV10": 1.993, "r²SCAN": 1.744, "PBEsol": 1.657, "LDA": 1.901, "one-shot HSE06": 1.6, "HSE06": 1.597}], "agreement": {"margin": 0.02, "all methods": {"on_each_member's_sign": {"agree": 3, "disagree": 0}, "on_each_pair's_order": {"agree": 3, "disagree": 0}}, "r²SCAN against r²SCAN+rVV10": {"on_each_member's_sign": {"agree": 3, "disagree": 0}, "on_each_pair's_order": {"agree": 3, "disagree": 0}, "mean_difference": -0.248, "mean_absolute_difference_as_percent_of_the_mean_size": 12.4, "mean_absolute_difference_in_changes_between_members_as_percent_of_their_mean_size": 17.2}, "PBEsol against r²SCAN+rVV10": {"on_each_member's_sign": {"agree": 3, "disagree": 0}, "on_each_pair's_order": {"agree": 3, "disagree": 0}, "mean_difference": -0.341, "mean_absolute_difference_as_percent_of_the_mean_size": 17.0, "mean_absolute_difference_in_changes_between_members_as_percent_of_their_mean_size": 14.9}, "LDA against r²SCAN+rVV10": {"on_each_member's_sign": {"agree": 3, "disagree": 0}, "on_each_pair's_order": {"agree": 3, "disagree": 0}, "mean_difference": -0.0993, "mean_absolute_difference_as_percent_of_the_mean_size": 5.0, "mean_absolute_difference_in_changes_between_members_as_percent_of_their_mean_size": 14.2}, "one-shot HSE06 against r²SCAN+rVV10": {"on_each_member's_sign": {"agree": 3, "disagree": 0}, "on_each_pair's_order": {"agree": 3, "disagree": 0}, "mean_difference": -0.394, "mean_absolute_difference_as_percent_of_the_mean_size": 19.7, "mean_absolute_difference_in_changes_between_members_as_percent_of_their_mean_size": 33.6}, "HSE06 against r²SCAN+rVV10": {"on_each_member's_sign": {"agree": 3, "disagree": 0}, "on_each_pair's_order": {"agree": 3, "disagree": 0}, "mean_difference": -0.397, "mean_absolute_difference_as_percent_of_the_mean_size": 19.8, "mean_absolute_difference_in_changes_between_members_as_percent_of_their_mean_size": 35.8}}}, {"quantity": "the film's energy over the compound's usual crystal, in meV per cation", "methods_and_checks": ["Single points, in VASP unless another code is named, on r²SCAN+rVV10 structures that the learned potential PET-MAD searched, at 0 K with static nuclei. One-shot HSE06 is HSE06's energy and levels on r²SCAN+rVV10's orbitals, without self-consistency. r²SCAN+rVV10's bare surface energies, as means over Wulff shapes, against 17 measured on oxides, nearly all by calorimetry on powders: 28% off on average (our mark is 25%), and 7 are too large in size; the changes between them are 79% off (mark 50%), and 37 of 49 go the right way. This missed our marks. The measurements disagree too: monoclinic ZrO2 has 3.45 J/m² by its heat of solution (Radha et al., 2009), and 1.93 by that of adsorbing water (Drazin and Castro, 2015). r²SCAN+rVV10's shifts of the outer atoms, against 18 from diffraction on TiO2, Al2O3, MgO and ZnO: 64% off on average (our mark is 40%), and 12 are too large in size; 16 of 18 have the right sign. This missed our marks. A search with twice the effort, from another seed, found a lower form, by over 0.02 J/m², in 0 of 40 bare films that keep their phase. The largest gain was 0.00 J/m², or 0% of their mean surface energy. The records give the forms so found, but a film with no such start may have missed as much."], "members": [{"member": "HfO2", "note": "It isn't the lowest form, as even at the crystal's own lattice a film that we count as having left this phase lies 0.62 J/m² lower in r²SCAN+rVV10.", "r²SCAN+rVV10": 548.0, "r²SCAN": 515.2, "PBEsol": 483.4, "LDA": 512.1, "one-shot HSE06": 491.1, "HSE06": 489.4}, {"member": "ZrO2", "note": "It isn't the lowest form, as even at the crystal's own lattice a film that we count as having left this phase lies 0.37 J/m² lower in r²SCAN+rVV10.", "r²SCAN+rVV10": 460.6, "r²SCAN": 430.9, "PBEsol": 409.7, "LDA": 435.0, "one-shot HSE06": 419.5, "HSE06": 418.1}, {"member": "Hf0.5Zr0.5O2", "note": "It isn't the lowest form, as even at the crystal's own lattice a film that we count as having left this phase lies 0.49 J/m² lower in r²SCAN+rVV10.", "r²SCAN+rVV10": 502.7, "r²SCAN": 471.0, "PBEsol": 445.6, "LDA": 473.7, "one-shot HSE06": 453.3, "HSE06": 451.6}], "agreement": {"margin": 3.0, "all methods": {"on_each_member's_sign": {"agree": 3, "disagree": 0}, "on_each_pair's_order": {"agree": 3, "disagree": 0}}, "r²SCAN against r²SCAN+rVV10": {"on_each_member's_sign": {"agree": 3, "disagree": 0}, "on_each_pair's_order": {"agree": 3, "disagree": 0}, "mean_difference": -31.4, "mean_absolute_difference_as_percent_of_the_mean_size": 6.2, "mean_absolute_difference_in_changes_between_members_as_percent_of_their_mean_size": 3.5}, "PBEsol against r²SCAN+rVV10": {"on_each_member's_sign": {"agree": 3, "disagree": 0}, "on_each_pair's_order": {"agree": 3, "disagree": 0}, "mean_difference": -57.5, "mean_absolute_difference_as_percent_of_the_mean_size": 11.4, "mean_absolute_difference_in_changes_between_members_as_percent_of_their_mean_size": 15.7}, "LDA against r²SCAN+rVV10": {"on_each_member's_sign": {"agree": 3, "disagree": 0}, "on_each_pair's_order": {"agree": 3, "disagree": 0}, "mean_difference": -30.2, "mean_absolute_difference_as_percent_of_the_mean_size": 6.0, "mean_absolute_difference_in_changes_between_members_as_percent_of_their_mean_size": 11.8}, "one-shot HSE06 against r²SCAN+rVV10": {"on_each_member's_sign": {"agree": 3, "disagree": 0}, "on_each_pair's_order": {"agree": 3, "disagree": 0}, "mean_difference": -49.1, "mean_absolute_difference_as_percent_of_the_mean_size": 9.8, "mean_absolute_difference_in_changes_between_members_as_percent_of_their_mean_size": 18.1}, "HSE06 against r²SCAN+rVV10": {"on_each_member's_sign": {"agree": 3, "disagree": 0}, "on_each_pair's_order": {"agree": 3, "disagree": 0}, "mean_difference": -50.7, "mean_absolute_difference_as_percent_of_the_mean_size": 10.1, "mean_absolute_difference_in_changes_between_members_as_percent_of_their_mean_size": 18.4}}}, {"quantity": "the film's gap, in eV", "methods_and_checks": ["Single points, in VASP unless another code is named, on r²SCAN+rVV10 structures that the learned potential PET-MAD searched, at 0 K with static nuclei. One-shot HSE06 is HSE06's energy and levels on r²SCAN+rVV10's orbitals, without self-consistency. The crystals' ionisation energies in HSE06, one-shot or self-consistent, against 9 from photoemission on oxides and GaN: 7% off on average (our mark is 10%), and 3 are too large in size; the changes between them are 71% off (mark 50%), and 24 of 27 go the right way. This missed our marks. A search with twice the effort, from another seed, found a lower form, by over 0.02 J/m², in 0 of 40 bare films that keep their phase. The largest gain was 0.00 J/m², or 0% of their mean surface energy. The records give the forms so found, but a film with no such start may have missed as much. One-shot gaps are wider than self-consistent ones by 10% in TiO2, 32% in CeO2, and within 5% of them in our other compounds that had both."], "members": [{"member": "HfO2", "note": "It isn't the lowest form, as even at the crystal's own lattice a film that we count as having left this phase lies 0.62 J/m² lower in r²SCAN+rVV10.", "r²SCAN+rVV10": 4.16, "one-shot HSE06": 5.43, "HSE06": 5.31}, {"member": "ZrO2", "note": "It isn't the lowest form, as even at the crystal's own lattice a film that we count as having left this phase lies 0.37 J/m² lower in r²SCAN+rVV10.", "r²SCAN+rVV10": 3.84, "one-shot HSE06": 5.06, "HSE06": 4.94}, {"member": "Hf0.5Zr0.5O2", "note": "It isn't the lowest form, as even at the crystal's own lattice a film that we count as having left this phase lies 0.49 J/m² lower in r²SCAN+rVV10.", "r²SCAN+rVV10": 4.01, "one-shot HSE06": 5.26, "HSE06": 5.13}], "agreement": {"margin": 0.05, "all methods": {"on_each_member's_sign": {"agree": 3, "disagree": 0}, "on_each_pair's_order": {"agree": 3, "disagree": 0}}, "one-shot HSE06 against r²SCAN+rVV10": {"on_each_member's_sign": {"agree": 3, "disagree": 0}, "on_each_pair's_order": {"agree": 3, "disagree": 0}, "mean_difference": 1.25, "mean_absolute_difference_as_percent_of_the_mean_size": 31.1, "mean_absolute_difference_in_changes_between_members_as_percent_of_their_mean_size": 15.6}, "HSE06 against r²SCAN+rVV10": {"on_each_member's_sign": {"agree": 3, "disagree": 0}, "on_each_pair's_order": {"agree": 3, "disagree": 0}, "mean_difference": 1.12, "mean_absolute_difference_as_percent_of_the_mean_size": 28.1, "mean_absolute_difference_in_changes_between_members_as_percent_of_their_mean_size": 15.6}}}, {"quantity": "the crystal's ionisation energy through the film's faces, as their mean, in eV", "methods_and_checks": ["Single points, in VASP unless another code is named, on r²SCAN+rVV10 structures that the learned potential PET-MAD searched, at 0 K with static nuclei. One-shot HSE06 is HSE06's energy and levels on r²SCAN+rVV10's orbitals, without self-consistency. The crystals' ionisation energies in HSE06, one-shot or self-consistent, against 9 from photoemission on oxides and GaN: 7% off on average (our mark is 10%), and 3 are too large in size; the changes between them are 71% off (mark 50%), and 24 of 27 go the right way. This missed our marks. A search with twice the effort, from another seed, found a lower form, by over 0.02 J/m², in 0 of 40 bare films that keep their phase. The largest gain was 0.00 J/m², or 0% of their mean surface energy. The records give the forms so found, but a film with no such start may have missed as much. One-shot gaps are wider than self-consistent ones by 10% in TiO2, 32% in CeO2, and within 5% of them in our other compounds that had both."], "members": [{"member": "HfO2", "note": "It isn't the lowest form, as even at the crystal's own lattice a film that we count as having left this phase lies 0.62 J/m² lower in r²SCAN+rVV10.", "r²SCAN+rVV10": 8.37, "one-shot HSE06": 9.08, "HSE06": 9.11}, {"member": "ZrO2", "note": "It isn't the lowest form, as even at the crystal's own lattice a film that we count as having left this phase lies 0.37 J/m² lower in r²SCAN+rVV10.", "r²SCAN+rVV10": 8.18, "one-shot HSE06": 8.9, "HSE06": 8.93}, {"member": "Hf0.5Zr0.5O2", "note": "It isn't the lowest form, as even at the crystal's own lattice a film that we count as having left this phase lies 0.49 J/m² lower in r²SCAN+rVV10.", "r²SCAN+rVV10": 8.29, "one-shot HSE06": 8.99, "HSE06": 9.01}], "agreement": {"margin": 0.05, "all methods": {"on_each_member's_sign": {"agree": 3, "disagree": 0}, "on_each_pair's_order": {"agree": 3, "disagree": 0}}, "one-shot HSE06 against r²SCAN+rVV10": {"on_each_member's_sign": {"agree": 3, "disagree": 0}, "on_each_pair's_order": {"agree": 3, "disagree": 0}, "mean_difference": 0.71, "mean_absolute_difference_as_percent_of_the_mean_size": 8.6, "mean_absolute_difference_in_changes_between_members_as_percent_of_their_mean_size": 10.5}, "HSE06 against r²SCAN+rVV10": {"on_each_member's_sign": {"agree": 3, "disagree": 0}, "on_each_pair's_order": {"agree": 3, "disagree": 0}, "mean_difference": 0.737, "mean_absolute_difference_as_percent_of_the_mean_size": 8.9, "mean_absolute_difference_in_changes_between_members_as_percent_of_their_mean_size": 15.8}}}, {"quantity": "the mean strain of the free lattice, in per cent", "methods_and_checks": ["Single points, in VASP unless another code is named, on r²SCAN+rVV10 structures that the learned potential PET-MAD searched, at 0 K with static nuclei. One-shot HSE06 is HSE06's energy and levels on r²SCAN+rVV10's orbitals, without self-consistency. It hasn't been checked against measurements. A search with twice the effort, from another seed, found a lower form, by over 0.02 J/m², in 0 of 40 bare films that keep their phase. The largest gain was 0.00 J/m², or 0% of their mean surface energy. The records give the forms so found, but a film with no such start may have missed as much."], "members": [{"member": "HfO2", "note": "It isn't the lowest form, as even at the crystal's own lattice a film that we count as having left this phase lies 0.62 J/m² lower in r²SCAN+rVV10.", "r²SCAN+rVV10": -1.29}, {"member": "ZrO2", "note": "It isn't the lowest form, as even at the crystal's own lattice a film that we count as having left this phase lies 0.37 J/m² lower in r²SCAN+rVV10.", "r²SCAN+rVV10": -1.34}, {"member": "Hf0.5Zr0.5O2", "note": "It isn't the lowest form, as even at the crystal's own lattice a film that we count as having left this phase lies 0.49 J/m² lower in r²SCAN+rVV10.", "r²SCAN+rVV10": -1.3}]}]}